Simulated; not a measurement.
{"formula": "AgBO2", "space_group": "C2/c", "property": "Seebeck coefficient against doping and temperature", "of": {"carriers": "holes"}, "method": {"name": "Boltzmann equation at a constant relaxation time, on r²SCAN's bands with spin–orbit coupling and without rVV10", "program": "The DFT code and BoltzTraP2 26.3.1", "known_error": "In our only tests with gaps over 1 eV in r²SCAN, on three oxides and TiCoSb, whose gaps reach 2.2 eV, it fell short of all 14 measured coefficients, typically by a third."}, "notes": ["BoltzTraP2 interpolated the bands from 326 k-points that symmetry leaves distinct, and misses further points near the edges by about 1 meV.", "Each mass is that of one parabolic band with as many holes and the same conductivity or Seebeck coefficient.", "The values without an axis are for grains of all orientations side by side. In so low a symmetry the axes are the conductivity's principal ones, which are found anew at each doping and temperature.", "While one sign of carrier conducts, the coefficient depends on how the relaxation time changes with energy, and not on its length. The second set of values has scattering in proportion to the density of states, which in doped crystals missed measurements by more, nearly always falling short, and sometimes had the wrong sign.", "Doping only moves the Fermi level in the static crystal's bands, which is crude at 10²¹ per cm³. Phonon drag and polarons are left out, and whether the crystal can be so doped or so heated isn't calculated.", "The remaining notes are on the crystal's structure and ground state.", "r²SCAN+rVV10 puts Cu's and Ag's filled d levels too high, so such a compound's gap is typically 0.8 to 1.5 eV too narrow, and can close."], "caution": "Some of these results are doubtful; see the notes after them.", "structure": {"cell": {"a": 6.25, "b": 8.13, "c": 4.022, "beta": 110.76}, "sites": [["Ag", "4e", 0, 0.1245, 0.25], ["B", "4e", 0, 0.5022, 0.25], ["O", "8f", 0.1294, 0.4054, 0.5698]], "relaxed_in": "r²SCAN+rVV10", "starting_structure": "a calculated one from the Alexandria database"}, "values": {"net_doping_per_cm3": [1e+18, 1e+19, 1e+20, 1e+21], "seebeck_coefficient_microvolt_per_K": {"300 K": [654, 456, 262, 101], "600 K": [752, 554, 357, 174], "900 K": [804, 606, 408, 217]}, "seebeck_coefficient_with_scattering_by_density_of_states_microvolt_per_K": {"300 K": [593, 395, 205, 54], "600 K": [687, 489, 293, 115], "900 K": [746, 548, 351, 165]}, "seebeck_coefficient_by_axis_microvolt_per_K": {"best conducting": {"300 K": [645, 447, 254, 104], "600 K": [746, 548, 352, 178], "900 K": [811, 613, 416, 228]}, "second": {"300 K": [660, 462, 269, 94], "600 K": [752, 554, 357, 170], "900 K": [796, 597, 399, 205]}, "third": {"300 K": [659, 462, 268, 107], "600 K": [760, 562, 365, 176], "900 K": [805, 607, 409, 214]}}, "conductivity_over_relaxation_time_1e18_per_ohm_m_s": {"300 K": [0.012, 0.12, 1.2, 11], "600 K": [0.01, 0.1, 1.0, 9.4], "900 K": [0.0088, 0.088, 0.87, 8.2]}, "conductivity_over_relaxation_time_by_axis_1e18_per_ohm_m_s": {"best conducting": {"300 K": [0.016, 0.16, 1.5, 12], "600 K": [0.012, 0.12, 1.2, 11], "900 K": [0.01, 0.1, 1.0, 9.8]}, "second": {"300 K": [0.014, 0.14, 1.3, 12], "600 K": [0.012, 0.12, 1.2, 11], "900 K": [0.0098, 0.098, 0.97, 9.0]}, "third": {"300 K": [0.0081, 0.081, 0.8, 7.2], "600 K": [0.0072, 0.072, 0.72, 6.6], "900 K": [0.0063, 0.063, 0.62, 5.8]}}, "fermi_level_below_the_valence_band_top_eV": {"300 K": [-0.13, -0.07, -0.01, 0.09], "600 K": [-0.33, -0.21, -0.09, 0.06], "900 K": [-0.55, -0.37, -0.19, 0.01]}, "conductivity_mass_in_electron_masses": {"300 K": [2.3, 2.3, 2.3, 2.6], "600 K": [2.7, 2.7, 2.7, 3.0], "900 K": [3.2, 3.2, 3.2, 3.4]}, "seebeck_mass_in_electron_masses": {"300 K": [3.5, 3.5, 3.5, 3.6], "600 K": [3.7, 3.7, 3.7, 3.8], "900 K": [3.7, 3.7, 3.7, 3.7]}, "highest_power_factor_over_relaxation_time_1e10_W_per_m_K2_s": {"300 K": 12, "600 K": 29, "900 K": 39}, "doping_at_that_power_factor_per_cm3": {"300 K": 5e+20, "600 K": 1e+21, "900 K": 1e+21}, "seebeck_coefficient_at_that_power_factor_microvolt_per_K": {"300 K": 140, "600 K": 174, "900 K": 217}, "gap_of_these_bands_eV": 2.0}, "ground_state": {"method": "r²SCAN+rVV10", "program": "dft", "energy_above_hull_meV_per_atom": 87, "magnetic_order": "none"}, "notes_on_the_results": {"notes": ["The bands have a gap of 2.00 eV, against a gap of 2.01 eV without spin–orbit coupling.", "Within 0.3 eV of their top, the valence bands have maxima at a point near k = (0.14, 0, 0.14) (2 valleys). Here k is in the reciprocal axes of the conventional cell. Valleys with a barrier of under 15 meV between them count as one.", "The highest power factor is sought among the dopings of 10¹⁷ to 10²¹ per cm³ that give the coefficient the carriers' own sign, and leave the Fermi level within 0.5 eV of the gap. At 600 and 900 K it is still rising at one of those limits.", "The remaining notes are on the crystal's structure and ground state.", "Another structure of this formula, one from the Materials Project in space group Pbcn, lies 85 meV per atom below the crystal."]}, "run_times": {"this_property": ["r²SCAN single point, 2 runs (8 atoms): 8 s (96 k-points) and 12 s (441 k-points) on 4 vCPUs (AMD EPYC).", "r²SCAN single point with band energies, 3 runs (8 atoms, 96 k-points): from 7 s (bands at 10 k-points) to 14 s (bands at 173 k-points) on 4 vCPUs (AMD EPYC), summing to 29 s.", "r²SCAN+SOC single point with band energies, 3 runs (8 atoms, 96 k-points): from 8 s (bands at 183 k-points) to 9 s (bands at 128 k-points) on 16 vCPUs, summing to 25 s.", "BoltzTraP2, band interpolation and Boltzmann transport (8 atoms, 4 bands, 326 irreducible k-points): 8 s on 4 vCPUs (AMD EPYC).", "BoltzTraP2, band interpolation and search for valleys (8 atoms, 4 bands, 326 irreducible k-points): 5 s on 4 vCPUs (AMD EPYC).", "Together these used 11 vCPU-minutes."]}}